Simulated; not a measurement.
{"formula": "As2Se2S", "space_group": "C2/m", "property": "Bader charges", "method": {"name": "r²SCAN+rVV10, with Bader's analysis of the density", "program": "our DFT code", "known_error": "In our tests on over 100 crystals, our DFT code's and VASP's mean charges of an element differed by 0.01 e in the median, and by about 0.3 e at most, in perchlorates, where our DFT code's match a calculation with all the electrons."}, "notes": ["Sites are numbered by element in the order of the structure's list, and are given only where an element's atoms differ by 0.05 e or more.", "A Bader charge is not an oxidation state: in a salt it's usually smaller, and in an alloy it also counts how the atoms share the space.", "Our own script averages the atoms' charges, and gives any maximum of the density on a bond between two like atoms of a non-metal or metalloid to those atoms."], "caution": "The crystal's structure or ground state is in some doubt; see the notes after the results.", "structure": {"cell": {"a": 20.328, "b": 3.684, "c": 6.697, "beta": 108.7}, "sites": [["As", "4i", 0.1452, 0, 0.3189], ["As", "4i", 0.3272, 0, 0.1258], ["Se", "4i", 0.0879, 0, 0.9375], ["Se", "4i", 0.4243, 0, 0.597], ["S", "4i", 0.2545, 0, 0.7811]], "relaxed_in": "r²SCAN+rVV10", "starting_structure": "a calculated one from the Alexandria database"}, "values": {"mean_charges_e": {"As": 0.71, "Se": -0.37, "S": -0.67}, "charges_of_unlike_sites_e": {"As1": 0.63, "As2": 0.78}, "mean_basin_volumes_Å3": {"As": 17.9, "Se": 30.1, "S": 22.7}}, "ground_state": {"method": "r²SCAN+rVV10", "program": "our DFT code", "energy_above_hull_meV_per_atom": 39, "magnetic_order": "none"}, "notes_on_the_results": {"notes": ["The remaining notes are on the crystal's structure and ground state.", "The crystal's relaxation moved far from the starting structure.", "Another structure of this formula, one from our own calculations in space group P1, whose strongest bonds, judged by their lengths, form layers, lies 38 meV per atom below the crystal.", "At its size, the gap in r²SCAN+rVV10 is typically 20 to 40% too narrow, by our tests, and can be under half the real one."]}, "run_times": {"this_property": ["Our DFT code, r²SCAN+rVV10 single point with Bader charges (10 atoms, 160 k-points): 69 s on 4 vCPUs (Intel Xeon)."]}}